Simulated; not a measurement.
{"formula": "BaS3", "space_group": "Aea2", "property": "lattice thermal conductivity", "of": {"temperature_K": 600}, "method": {"name": "the phonons' Boltzmann equation by relaxation times, with three-phonon and isotope scattering, and wave-like tunnelling between branches, on forces from r²SCAN+rVV10", "program": "The DFT code and phono3py 4.13, with our own scripts for the force constants", "known_error": "In our tests near 300 K, some in PBEsol, crystals that were too anharmonic for this method or had imaginary modes came out at 0.3 to 4 times the measured value."}, "notes": ["An element's sites are numbered in the order in which the structure lists them.", "Wavevectors q are in the reciprocal axes of the conventional cell.", "The remaining notes are on the crystal's structure and ground state.", "The gap in r²SCAN+rVV10 is typically 20 to 30% too narrow, by our tests."], "caution": "Some of these results are doubtful; see the notes after them.", "values": {"conductivity_W_per_m_K": null}, "structure": {"cell": {"a": 6.95, "b": 8.625, "c": 7.421}, "sites": [["Ba", "4a", 0, 0, 0], ["S", "4a", 0, 0, 0.4691], ["S", "8b", 0.1279, 0.1644, 0.6352]], "relaxed_in": "r²SCAN+rVV10", "starting_structure": "a calculated one from the Alexandria database"}, "ground_state": {"method": "r²SCAN+rVV10", "program": "dft", "energy_above_hull_meV_per_atom": 54, "magnetic_order": "none"}, "notes_on_the_results": {"notes": ["The conductivity isn't settled, since the fitted force constants give imaginary phonons, among them a long sound wave of 4i cm⁻¹ at q = (0, 0, 1/7) (in the Brillouin zone of Aea2), moving the atoms mostly along b, with 59% of its kinetic energy on Ba and 41% on S (27% on S2 and 14% on S1), which may be the fit's error or a real instability.", "With the imaginary modes simply left out, phono3py gives 0.55 W/(m K) at 600 K, as a mean over directions, with principal values from 0.41 to 0.67. That is by relaxation times and tunnelling, and without four-phonon scattering. It may be far off, and counts as no value. In our test in DFT, five real crystals with modes of up to 110i cm⁻¹ came out at 0.3 to 1.9 times their measured conductivities.", "A separate calculation of its harmonic spectrum, by frozen waves, found no imaginary mode at its own wavevectors.", "The remaining notes are on the crystal's structure and ground state.", "The crystal lies 54 meV per atom above another structure of this formula, one from the Materials Project in space group P-42_1m."]}, "run_times": {"this_property": ["Drawing of randomly displaced supercells: 2 s on 4 vCPUs (AMD EPYC).", "r²SCAN+rVV10 single point, 160 runs: from 3 s (24 atoms, 12 k-points) to 19 s (40 atoms, 9 k-points) on 16 vCPUs, summing to 22 min.", "r²SCAN+rVV10 single point, 22 runs: from 11 s (24 atoms, 2×2×2 k-mesh) to 32 s (32 atoms, 6 k-points) on 4 vCPUs (Intel Xeon), summing to 7.6 min.", "r²SCAN DFPT permittivity and Born charges with their ground state (8 atoms, 108 k-points, further k-points of its own for the field's response): 27 s on 16 vCPUs (Intel Xeon).", "phono3py, harmonic phonons, after a fit of force constants to given forces (8 atoms, 1,458 q-points): 57 s on 16 vCPUs (AMD EPYC).", "phono3py, phonon Boltzmann transport by relaxation times with three-phonon scattering, after a fit of force constants to given forces (8 atoms, 1,458 q-points): 3.6 min on 16 vCPUs (AMD EPYC).", "Together these used 7.7 vCPU-hours."]}}